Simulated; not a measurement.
{"material": "amorphous SiO₂/largely crystalline HfO₂ with an oxide layer of 75% Be and 25% Y", "family": "dipole layers between amorphous silica and largely crystalline hafnia", "design": {"dopant": "Be", "codopant": "Y", "share": 25}, "added_cations_1e14_per_cm2": {"Be": 5.44, "Y": 1.81}, "method": "Learned potentials made this structure. NEP89 quenched the two films, and PET-MAD relaxed them, and then, with every mass set to 25 u, melted the middle of the stack at 5000 K, held it at 3200 K for 4.5 ps, cooled it to 1400 K in 9 ps and then to 100 K, and relaxed it. r²SCAN at 500 eV (PAW, Γ point, dipole correction) then relaxed it for up to 12 steps, towards 0.12 eV/Å. Atoms tagged 0 stayed where the potentials put them, and those tagged 2 moved as one body. The undoped stacks' and crystalline oxides' values were calculated beforehand in the DFT code, with the same PAW files. A threshold shift is the vacuum step of a blank, which is the same stack with a layer of HfO₂, less this stack's.", "check_against_measurements": "This method missed its check: for six elements, differences between mean shifts were 0.32 V off, where 0.25 was allowed and predicting no change gives 0.44. That supports a large change's direction, and not its size. The other quantities are unchecked. No measured shift was compared for Be. Measured with Y alone, in other stacks: −0.14 V for 0.1 nm of its oxide, and −0.22 V for 0.7 nm (Zheng et al., IEEE Transactions on Electron Devices, 2022).", "limits": "There is no silicon channel, gate metal or fixed charge, and the layer was put at the interface by hand. The potentials have no explicit long-range electrostatics. PET-MAD's energies favour large dipoles more than r²SCAN's do, so it probably exaggerates differences between layers. The slab's free faces can set its gap. The melt's height is fixed by an assumed volume for each oxide, which the added thickness mostly repeats.", "note": "This is one small glass. Its step scatters from glass to glass by 0.6 to 1.2 V, depending on the layer, so only the mean of many is a prediction. A state's shares are as the DFT code divides it among the atoms, and another division would give other shares.", "zero_of_the_shifts": "The blank only adds HfO₂ to HfO₂, which should shift nothing, yet its vacuum step lies 0.26 ± 0.05 V from that of the stack with no layer, for an unknown cause. So the zero of these shifts is unsure by about that much, and those from the blank were mostly more negative than the measured ones. This layer's mean shift is negative from the blank and positive from the stack with no layer, so the calculation doesn't show which way it moves a threshold.", "threshold_shift_of_all_cells_V": {"mean": -0.084, "standard_error": 0.073, "cells": 128, "mean_from_the_stack_with_no_layer": 0.18}, "r2SCAN": {"vacuum_step_hafnia_less_silica_eV": -1.504, "slab_gap_eV": 4.222, "highest_filled_state_shares": {"Si": 0.0, "O": 0.94, "Hf": 0.03, "Be": 0.02, "Y": 0.0}, "lowest_empty_state_shares": {"Si": 0.0, "O": 0.39, "Hf": 0.6, "Be": 0.0, "Y": 0.0}, "threshold_shift_V": -0.291, "largest_force_left_eV_per_angstrom": 0.117, "dopants": {"Be": {"effective_coordination_number": 3.03, "oxygen_bond_angstrom": 1.565, "share_of_its_oxygens_on_Si": 0.19, "share_of_its_oxygens_on_Hf": 0.81}, "Y": {"effective_coordination_number": 4.52, "oxygen_bond_angstrom": 2.217, "share_of_its_oxygens_on_Si": 0.44, "share_of_its_oxygens_on_Hf": 0.56}}, "Si_O_Si_bridges": 45, "oxygens_on_one_Si": 6, "O_O_bonds": 0}, "structure_from_the_learned_potentials": {"cell_angstrom": [10.5, 10.5, 28.0], "elements": "Si O O Si O O Si O O O O O O O O O O O Si Si O Si O O O O Si Si O O Si O O Si Si O Si O Si Si O O O O Si Si O O O O O O O Si Si O O O Si Si Si O O Si O O O Si O O O Si O O O O Hf O O O O Hf O O O O Hf O O O O O O Hf O Hf O O Hf O O O O Hf Hf Hf Hf Hf O Hf Hf Hf Hf O Hf Hf Hf O Hf O O O O Hf O Hf O O O O O O O O O O Hf O O Hf O Hf O O Be O O O Y O Be O Be O O O Be O Be Y Be", "tags": "00100110100011011001000010011011101100100111100001101101110010010111010111121121111211222212122221221222112121112122112211122111221212221122211211111111111111111", "positions_angstrom": [[9.808, 4.388, 6.21], [6.827, 3.411, 8.004], [9.98, 7.442, 11.953], [0.954, 9.727, 6.658], [6.502, 7.398, 5.662], [4.896, 6.621, 10.059], [2.927, 4.449, 9.291], [2.878, 5.903, 8.566], [8.289, 7.648, 10.007], [0.759, 0.532, 5.672], [5.803, 4.938, 6.214], [9.678, 7.114, 7.665], [4.762, 5.732, 12.686], [3.737, 1.232, 11.784], [9.866, 4.404, 7.825], [3.218, 8.375, 9.563], [9.105, 1.109, 12.187], [4.779, 7.23, 7.499], [6.358, 0.833, 6.646], [7.769, 0.103, 12.64], [8.28, 4.0, 5.816], [10.03, 7.358, 6.102], [0.396, 3.266, 5.717], [7.738, 0.859, 7.544], [6.003, 4.44, 10.624], [0.888, 8.255, 5.976], [6.811, 3.658, 6.407], [0.452, 6.198, 11.634], [2.063, 9.718, 11.346], [4.859, 0.7, 7.362], [10.472, 4.163, 9.32], [3.975, 8.171, 12.252], [5.548, 2.704, 12.789], [3.263, 0.778, 7.796], [5.801, 3.402, 9.309], [3.306, 4.644, 10.868], [3.914, 7.117, 8.842], [10.159, 9.804, 7.68], [5.341, 1.599, 11.618], [6.037, 6.415, 6.857], [4.265, 3.652, 8.823], [0.412, 5.123, 12.809], [5.81, 1.99, 10.098], [1.532, 3.688, 9.118], [4.726, 5.406, 11.097], [0.844, 1.93, 6.522], [7.196, 6.24, 8.015], [6.655, 10.052, 5.664], [10.175, 5.834, 5.536], [1.035, 1.485, 11.055], [0.011, 5.52, 10.193], [2.39, 1.992, 7.085], [1.874, 6.971, 11.375], [2.461, 0.714, 10.885], [7.415, 8.677, 6.059], [8.062, 9.068, 12.294], [9.664, 3.054, 10.229], [3.053, 0.88, 9.387], [9.21, 0.554, 8.191], [8.287, 7.394, 8.434], [9.922, 1.555, 10.827], [6.299, 2.237, 5.801], [8.869, 8.301, 5.414], [2.776, 8.286, 11.163], [10.222, 1.77, 7.722], [8.068, 10.08, 17.297], [6.326, 0.362, 11.937], [4.212, 7.152, 13.526], [7.6, 8.695, 7.701], [9.224, 0.509, 9.791], [2.43, 9.941, 7.326], [8.398, 7.6, 11.658], [9.843, 2.734, 18.79], [9.7, 7.853, 17.989], [8.271, 4.818, 17.184], [6.408, 9.111, 22.574], [6.215, 4.575, 17.039], [10.136, 10.157, 15.085], [2.91, 9.114, 22.576], [2.992, 0.572, 18.846], [6.597, 8.127, 18.768], [9.413, 1.727, 14.582], [6.679, 2.68, 18.004], [4.654, 6.708, 20.572], [4.503, 5.883, 16.81], [4.76, 8.489, 16.86], [4.653, 2.71, 22.148], [9.906, 6.672, 22.533], [1.156, 9.433, 20.763], [2.906, 3.859, 22.586], [6.034, 3.862, 15.178], [6.404, 1.417, 22.519], [1.08, 5.605, 16.876], [2.907, 0.048, 21.043], [1.148, 1.462, 20.563], [6.408, 0.048, 21.046], [4.652, 1.458, 20.562], [8.778, 3.51, 13.625], [9.908, 0.052, 21.049], [9.908, 9.116, 22.581], [10.004, 5.532, 18.921], [4.657, 9.431, 20.757], [8.157, 1.461, 20.567], [4.658, 7.964, 22.153], [1.074, 1.55, 18.537], [8.245, 1.461, 18.317], [1.154, 2.71, 22.153], [2.885, 4.636, 16.885], [6.401, 3.859, 22.576], [1.175, 6.938, 18.376], [10.044, 9.577, 16.981], [10.12, 4.092, 17.265], [8.159, 7.964, 22.154], [6.277, 5.522, 18.949], [6.404, 5.299, 21.052], [2.905, 5.3, 21.058], [4.708, 7.141, 18.471], [2.907, 3.478, 15.148], [1.157, 7.966, 22.158], [9.904, 1.42, 22.524], [9.107, 2.068, 16.519], [2.921, 8.223, 18.635], [4.421, 0.81, 16.638], [9.906, 5.302, 21.059], [8.16, 6.71, 20.571], [3.094, 9.669, 17.072], [10.005, 0.165, 18.857], [6.361, 0.284, 18.917], [8.157, 4.184, 20.766], [8.16, 9.433, 20.761], [2.856, 5.626, 18.844], [2.907, 6.671, 22.529], [4.382, 3.426, 17.578], [2.902, 1.417, 22.514], [1.156, 4.186, 20.771], [6.41, 6.668, 22.524], [8.062, 6.642, 18.342], [0.163, 3.786, 15.185], [4.652, 4.181, 20.761], [8.155, 2.713, 22.153], [9.904, 3.861, 22.585], [4.856, 1.664, 18.395], [1.239, 0.334, 16.946], [1.152, 6.713, 20.575], [10.1, 4.347, 13.802], [1.024, 1.584, 14.402], [7.597, 6.371, 12.289], [1.592, 3.173, 17.587], [6.901, 4.551, 13.183], [7.711, 0.665, 14.153], [5.632, 7.45, 15.938], [2.499, 9.698, 15.049], [1.469, 2.968, 14.883], [2.846, 7.049, 14.397], [6.838, 6.691, 16.652], [5.473, 7.435, 14.441], [2.126, 8.162, 15.148], [1.38, 8.227, 16.632], [1.202, 0.156, 15.054], [4.658, 2.254, 14.842], [6.908, 9.498, 18.169]]}, "structure_after_r2SCAN": {"cell_angstrom": [10.5, 10.5, 28.0], "elements": "Si O O Si O O Si O O O O O O O O O O O Si Si O Si O O O O Si Si O O Si O O Si Si O Si O Si Si O O O O Si Si O O O O O O O Si Si O O O Si Si Si O O Si O O O Si O O O Si O O O O Hf O O O O Hf O O O O Hf O O O O O O Hf O Hf O O Hf O O O O Hf Hf Hf Hf Hf O Hf Hf Hf Hf O Hf Hf Hf O Hf O O O O Hf O Hf O O O O O O O O O O Hf O O Hf O Hf O O Be O O O Y O Be O Be O O O Be O Be Y Be", "tags": "00100110100011011001000010011011101100100111100001101101110010010111010111121121111211222212122221221222112121112122112211122111221212221122211211111111111111111", "positions_angstrom": [[9.808, 4.388, 6.21], [6.827, 3.411, 8.004], [10.175, 7.615, 11.78], [0.954, 9.727, 6.658], [6.502, 7.398, 5.662], [4.923, 6.618, 10.022], [2.955, 4.464, 9.32], [2.878, 5.903, 8.566], [8.315, 7.727, 9.987], [0.759, 0.532, 5.672], [5.803, 4.938, 6.214], [9.678, 7.114, 7.665], [4.992, 5.836, 12.625], [3.846, 1.265, 11.752], [9.866, 4.404, 7.825], [3.305, 8.448, 9.492], [9.239, 1.148, 12.148], [4.779, 7.23, 7.499], [6.358, 0.833, 6.646], [7.912, 0.158, 12.653], [8.28, 4.0, 5.816], [10.03, 7.358, 6.102], [0.396, 3.266, 5.717], [7.738, 0.859, 7.544], [6.072, 4.458, 10.562], [0.888, 8.255, 5.976], [6.811, 3.658, 6.407], [0.606, 6.334, 11.498], [2.16, 9.769, 11.349], [4.859, 0.7, 7.362], [10.517, 4.215, 9.301], [4.182, 8.281, 12.103], [5.73, 2.752, 12.676], [3.263, 0.778, 7.796], [5.807, 3.394, 9.286], [3.381, 4.659, 10.891], [3.914, 7.117, 8.842], [10.159, 9.804, 7.68], [5.45, 1.594, 11.584], [6.037, 6.415, 6.857], [4.265, 3.652, 8.823], [0.62, 5.287, 12.676], [5.867, 1.979, 10.054], [1.564, 3.704, 9.136], [4.807, 5.423, 11.078], [0.844, 1.93, 6.522], [7.196, 6.24, 8.015], [6.655, 10.052, 5.664], [10.175, 5.834, 5.536], [1.114, 1.532, 11.004], [0.082, 5.614, 10.106], [2.39, 1.992, 7.085], [2.056, 7.037, 11.269], [2.545, 0.764, 10.885], [7.415, 8.677, 6.059], [8.216, 9.126, 12.32], [9.713, 3.114, 10.225], [3.105, 0.902, 9.381], [9.21, 0.554, 8.191], [8.287, 7.394, 8.434], [10.009, 1.605, 10.775], [6.299, 2.237, 5.801], [8.869, 8.301, 5.414], [2.922, 8.376, 11.097], [10.222, 1.77, 7.722], [8.522, 10.287, 17.054], [6.466, 0.392, 11.942], [4.543, 7.319, 13.384], [7.6, 8.695, 7.701], [9.262, 0.55, 9.788], [2.43, 9.941, 7.326], [8.569, 7.703, 11.614], [10.289, 2.962, 18.502], [10.153, 8.095, 17.767], [8.727, 5.088, 16.898], [6.876, 9.366, 22.288], [6.679, 4.824, 16.747], [10.55, 10.33, 14.828], [3.378, 9.369, 22.29], [3.443, 0.813, 18.572], [7.054, 8.37, 18.512], [9.746, 1.812, 14.357], [7.12, 2.941, 17.776], [5.123, 6.964, 20.286], [4.955, 6.079, 16.571], [5.235, 8.741, 16.593], [5.121, 2.966, 21.862], [10.374, 6.928, 22.247], [1.625, 9.688, 20.477], [3.375, 4.114, 22.3], [6.489, 4.085, 14.908], [6.872, 1.673, 22.233], [1.513, 5.855, 16.592], [3.375, 0.303, 20.757], [1.617, 1.718, 20.277], [6.877, 0.304, 20.76], [5.121, 1.713, 20.276], [9.112, 3.572, 13.409], [10.376, 0.308, 20.763], [10.376, 9.371, 22.295], [10.465, 5.769, 18.651], [5.126, 9.686, 20.471], [8.625, 1.717, 20.281], [5.126, 8.22, 21.867], [1.53, 1.802, 18.256], [8.679, 1.686, 18.05], [1.622, 2.966, 21.867], [3.302, 4.892, 16.561], [6.87, 4.114, 22.29], [1.625, 7.161, 18.114], [10.491, 9.802, 16.745], [10.564, 4.336, 17.012], [8.628, 8.22, 21.867], [6.739, 5.762, 18.666], [6.873, 5.554, 20.766], [3.374, 5.555, 20.772], [5.181, 7.368, 18.178], [3.244, 3.704, 14.868], [1.626, 8.222, 21.872], [10.373, 1.675, 22.238], [9.497, 2.252, 16.27], [3.387, 8.455, 18.351], [4.891, 0.98, 16.416], [10.375, 5.558, 20.773], [8.628, 6.966, 20.285], [3.541, 9.898, 16.813], [10.468, 0.413, 18.586], [6.8, 0.524, 18.627], [8.626, 4.44, 20.48], [8.629, 9.689, 20.474], [3.303, 5.848, 18.561], [3.375, 6.927, 22.243], [4.838, 3.58, 17.11], [3.371, 1.672, 22.228], [1.624, 4.441, 20.485], [6.878, 6.924, 22.238], [8.515, 6.897, 18.067], [0.531, 3.967, 14.974], [5.12, 4.437, 20.475], [8.623, 2.968, 21.867], [10.372, 4.117, 22.299], [5.311, 1.911, 18.133], [1.683, 0.593, 16.651], [1.621, 6.969, 20.289], [10.372, 4.454, 13.645], [1.382, 1.778, 14.109], [7.87, 6.421, 12.244], [2.056, 3.449, 17.366], [7.227, 4.528, 12.887], [7.945, 0.768, 14.142], [6.146, 7.801, 15.639], [2.904, 9.895, 14.788], [1.823, 3.175, 14.573], [3.226, 7.188, 14.328], [7.273, 6.964, 16.373], [5.84, 7.745, 14.17], [2.503, 8.376, 14.952], [1.786, 8.472, 16.412], [1.613, 0.366, 14.776], [5.024, 2.497, 14.778], [7.347, 9.731, 17.891]]}, "run_times": ["melt and quench of 2 cells with the learned potential PET-MAD, 64 runs (161 atoms): 2,073 to 7,025 s each on 4 vCPUs (AMD EPYC, Intel Xeon).", "r²SCAN relaxation, 128 runs (161 atoms): 112 to 794 s each on 16 vCPUs (AMD EPYC, Intel Xeon).", "HSE06 single point, 4 runs (161 atoms): 350 to 705 s each on 16 vCPUs (AMD EPYC, Intel Xeon)."]}